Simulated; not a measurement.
{"formula": "Y3Zn4Si4", "space_group": "Immm", "property": "Bader charges", "method": {"name": "r²SCAN, with Bader's analysis of the density", "program": "our DFT code", "known_error": "In our tests on over 100 crystals, our DFT code's and VASP's mean charges of an element differed by 0.01 e in the median, and by about 0.3 e at most, in perchlorates, where our DFT code's match a calculation with all the electrons."}, "notes": ["Sites are numbered by element in the order of the structure's list, and are given only where an element's atoms differ by 0.05 e or more.", "A Bader charge is not an oxidation state: in a salt it's usually smaller, and in an alloy it also counts how the atoms share the space.", "Our own script averages the atoms' charges, and gives any maximum of the density on a bond between two like atoms of a non-metal or metalloid to those atoms.", "Electrons between the atoms, as in an electride, count as an atom's unless the density has a maximum there."], "values": {"mean_charges_e": {"Y": 1.64, "Zn": -0.3, "Si": -0.94}, "charges_of_unlike_sites_e": {"Zn1": 0.04, "Zn2": -0.63}, "mean_basin_volumes_Å3": {"Y": 16.0, "Zn": 16.7, "Si": 21.6}}, "structure": {"cell": {"a": 4.044, "b": 4.077, "c": 24.423}, "sites": [["Y", "2a", 0, 0, 0], ["Y", "4j", 0.5, 0, 0.3567], ["Zn", "4i", 0, 0, 0.2503], ["Zn", "4j", 0.5, 0, 0.0943], ["Si", "4i", 0, 0, 0.4524], ["Si", "4j", 0.5, 0, 0.1898]], "relaxed_in": "r²SCAN", "starting_structure": "a calculated one from the Open Quantum Materials Database"}, "ground_state": {"method": "r²SCAN", "program": "our DFT code", "energy_above_hull_meV_per_atom": 7, "magnetic_order": "none"}, "run_times": {"this_property": ["Our DFT code, r²SCAN single point with Bader charges (11 atoms, 560 k-points): 13 s on 16 vCPUs (AMD EPYC)."]}}